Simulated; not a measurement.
{"formula": "La2CoRhSi4", "space_group": "Amm2", "property": "Bader charges", "method": {"name": "r²SCAN, with Bader's analysis of the density", "program": "our DFT code", "known_error": "In our tests on over 100 crystals, our DFT code's and VASP's mean charges of an element differed by 0.01 e in the median, and by about 0.3 e at most, in perchlorates, where our DFT code's match a calculation with all the electrons."}, "notes": ["Sites are numbered by element in the order of the structure's list, and are given only where an element's atoms differ by 0.05 e or more.", "A Bader charge is not an oxidation state: in a salt it's usually smaller, and in an alloy it also counts how the atoms share the space.", "Our own script averages the atoms' charges, and gives any maximum of the density on a bond between two like atoms of a non-metal or metalloid to those atoms.", "Electrons between the atoms, as in an electride, count as an atom's unless the density has a maximum there.", "The remaining notes are on the crystal's structure and ground state.", "r²SCAN puts the magnetic metals Cr, Fe and Co too low in energy beside many of their compounds, so one that has been made can seem unstable, most of all where that element is among its competing phases.", "r²SCAN can give a metal moments that are too large, or that the real one lacks, and can choose the wrong order."], "values": {"mean_charges_e": {"La": 1.48, "Co": -0.29, "Rh": -1.21, "Si": -0.36}, "charges_of_unlike_sites_e": {"Si1": -0.81, "Si2": 0.12, "Si3": 0.05, "Si4": -0.8}, "mean_basin_volumes_Å3": {"La": 20.9, "Co": 14.1, "Rh": 19.7, "Si": 18.3}}, "structure": {"cell": {"a": 4.102, "b": 4.24, "c": 17.115}, "sites": [["La", "2a", 0, 0, 0], ["La", "2b", 0.5, 0, 0.2091], ["Co", "2a", 0, 0, 0.3544], ["Rh", "2b", 0.5, 0, 0.8549], ["Si", "2a", 0, 0, 0.6416], ["Si", "2a", 0, 0, 0.7887], ["Si", "2b", 0.5, 0, 0.4198], ["Si", "2b", 0.5, 0, 0.5671]], "relaxed_in": "r²SCAN", "starting_structure": "a calculated one from the Open Quantum Materials Database"}, "ground_state": {"method": "r²SCAN", "program": "our DFT code", "energy_above_hull_meV_per_atom": 21, "magnetic_order": "antiferromagnetic"}, "run_times": {"this_property": ["Our DFT code, r²SCAN single point with Bader charges (16 atoms, 288 k-points, spin-polarised): 2.4 min on 16 vCPUs (AMD EPYC)."]}}